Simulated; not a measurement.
{"formula": "Ca2Pt4ZnSi3", "space_group": "P-4m2", "property": "orbital make-up of the electronic states", "method": {"name": "r²SCAN, with Löwdin's projections of the states", "program": "our DFT code", "known_error": "In our tests on 61 crystals, our DFT code and VASP agreed within 0.05 eV on a centre and 1 point on a share nine times in ten, but another choice of orbitals often changes a share by 10 to 60% of itself, and typically moves a centre by 0.1 eV, or by 0.3 for an early metal's d and 0.7 for a metal's p."}, "notes": ["Our DFT code projects the states on free atoms' orbitals, made orthogonal by Löwdin's method, and our own script averages over energy, so counts and shares are approximate.", "A shell's centre is the mean energy of the middle 80% of its filled states, over all its element's atoms, and its marks are the means around their 10% and 90% points. Its count includes its share of the bonds, so a formally empty shell has one too.", "In our tests against measurement (in arXiv:1505.05245 and arXiv:2007.11150), r²SCAN put the d states of Zn and Cd 1.6 to 3.2 eV too high.", "Energies are from the Fermi level, and states are counted down to −12 eV, or −17 for Zn 3d and Si 3p. A shell may have gaps between its marks, so its centre is a mean and needn't be a level. Weight in a distant band can pull a mark far out, and the centre too.", "Densities of states are of both spins, and are converged to about 5%, except beside narrow peaks and in dips. Those at the Fermi level are averaged over about 0.1 eV, so beside a steep edge they take in its tail.", "The rest of the states lies in shells that aren't named, such as most elements' outer s, or in no orbital, as between the atoms. Most metals' empty p shells aren't projected on, so their neighbours' counts and shares take in part of that weight.", "The empty d shell of Ca is projected on for the shares, and not for the counts.", "The d shell of Ca is wide enough to take in part of the neighbours' states, so its weight at the Fermi level can be too high.", "These states are calculated without spin–orbit coupling, which would split Pt 5d."], "values": {"filled_shells": {"Pt 5d": {"electrons_per_atom": 9.1, "centre_eV": -4.13, "lower_mark_eV": -6.2, "upper_mark_eV": -2.3}, "Zn 3d": {"electrons_per_atom": 10.0, "centre_eV": -7.62, "lower_mark_eV": -7.7, "upper_mark_eV": -6.6}, "Si 3p": {"electrons_per_atom": 3.1, "centre_eV": -4.01, "lower_mark_eV": -6.8, "upper_mark_eV": -0.5}}, "states_at_the_fermi_level_per_eV_per_atom": 0.49, "mean_states_per_eV_per_atom_in_ranges_from_the_fermi_level": {"−1.5 to 0 eV": 0.39, "−0.3 to 0 eV": 0.52, "0 to 0.3 eV": 0.45, "0 to 1.5 eV": 0.38}, "shares_at_the_fermi_level_percent": {"Si 3p": 34, "Pt 5d": 28, "Ca 3d": 17, "the rest": 21}, "states_at_the_fermi_level_per_eV_per_atom_of_its_element": {"Ca 3d": 0.42, "Pt 5d": 0.34, "Zn 3d": 0.013, "Si 3p": 0.54}}, "structure": {"cell": {"a": 4.222, "c": 9.899}, "sites": [["Ca", "2g", 0, 0.5, 0.2533], ["Pt", "1a", 0, 0, 0], ["Pt", "1b", 0.5, 0.5, 0], ["Pt", "2g", 0, 0.5, 0.6346], ["Zn", "1c", 0.5, 0.5, 0.5], ["Si", "1d", 0, 0, 0.5], ["Si", "2g", 0, 0.5, 0.8723]], "relaxed_in": "r²SCAN", "starting_structure": "a calculated one from the Alexandria database"}, "ground_state": {"method": "r²SCAN", "program": "our DFT code", "energy_above_hull_meV_per_atom": 0, "magnetic_order": "none"}, "notes_on_the_results": {"notes": ["Within 1.5 eV of the Fermi level the density of states, per eV and atom and averaged over about 0.1 eV, is highest (0.61) at −0.35 eV. It stays above half of that from −0.93 to +1.48 eV. Within 1.5 eV of the Fermi level it is lowest (0.27) at the lower end of that range."]}, "run_times": {"this_property": ["Our DFT code, r²SCAN single point with density of states, 2 runs (10 atoms, 324 k-points, 1,792-point k-mesh for the density of states): 26 to 31 s each on 16 vCPUs (AMD EPYC).", "Of these, the runs added for the analysis of the shells (methods run: r²SCAN) used 6.9 vCPU-minutes.", "Of these, the runs added for the analysis of the Fermi level (methods run: r²SCAN) used 8.3 vCPU-minutes.", "A calculation may also rest on runs that weren't added for it."]}}